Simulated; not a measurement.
{"formula": "YIr2Ga5", "space_group": "Immm", "property": "optical response and colour of a metal", "method": {"name": "r²SCAN", "program": "dft", "known_error": "In our tests on 21 metals, its reflectance near 633 nm missed the measured one by 4 percentage points in the median, but by 19 to 28 in copper, TiN and AuAl₂, and in an earlier test by 38 in VN."}, "notes": ["The spectrum is that of independent particles, without local fields or spin–orbit coupling. The free electrons' damping isn't calculated, but taken as 0.1 eV. The transitions between bands are smeared by 0.1 eV, and their lifetimes, which would smooth peaks and dips, are left out.", "A reflectance is a flat surface's at normal incidence, and the colour is that of its mirror reflection in daylight. They and ε are means over polarisations. The film is free-standing and has that mean ε, and the sunlight is AM1.5G. The sphere is far smaller than the wavelength, and a value for a range is a mean over photon energy.", "The lowest plasmon is taken as the first energy at which ε₁ rises through zero with an ε₂ under 2, or under 5 if that zero is sharp. The strongest peak of energy loss can lie far higher. Over 8 eV ε₁ often grazes zero, so the plasmon can be many eV wide, and another zero could have counted. Its energy hasn't been tested against measurement."], "structure": {"cell": {"a": 3.849, "b": 7.439, "c": 9.811}, "sites": [["Y", "2a", 0, 0, 0], ["Ir", "4j", 0.5, 0, 0.2539], ["Ga", "2d", 0.5, 0, 0.5], ["Ga", "8l", 0, 0.1968, 0.3518]], "relaxed_in": "r²SCAN", "starting_structure": "a guess, made by putting other elements into a known structure and scaling its cell"}, "values": {"unscreened_plasma_energy_of_free_electrons_eV": 4.6, "least_unscreened_plasma_energy_over_polarisations_eV": 4.16, "polarisation_of_plasmon_and_onset": "along a", "lowest_plasmon_eV": 15.14, "interband_onset_eV": null, "reflectance_percent": {"450 nm": 51, "550 nm": 55, "633 nm": 52, "650 nm": 52}, "permittivity_at_633_nm": {"ε1": 1.1, "ε2": 20}, "interband_ε2": {"0.5 eV": 45, "0.75 eV": 37, "1 eV": 38, "1.25 eV": 30, "1.5 eV": 21, "2 eV": 20, "3 eV": 15, "5 eV": 9.9}, "colour_CIELAB": {"L*": 78, "a*": -2, "b*": 2, "C*": 3}, "sunlight_absorbed_by_an_opaque_piece_percent": 41, "daylight_through_a_10_nm_film_percent": 23, "width_of_hyperbolic_range_eV": 0.0, "absorption_of_a_small_sphere_in_water_um2_per_um3": {"400 to 700 nm": 15, "700 to 1350 nm": 5.8}, "mean_interband_ε2_from_800_to_2500_nm": 33}, "ground_state": {"method": "r²SCAN", "program": "dft", "energy_above_hull_meV_per_atom": 130, "magnetic_order": "none"}, "notes_on_the_results": {"notes": ["The free electrons' plasma energy is 4.60 eV (5.0 along a, 4.2 along b and 4.6 along c). The plasmon is given for light polarised along a, where the crystal conducts best. That polarisation's ε₁ first rises through zero at 1.50 eV, but with an ε₂ of 24 that is too damped to count as a plasmon. The lowest zero that is sharp, or has little loss, is the plasmon at 15.14 eV.", "For light polarised along a, the ε₂ of the transitions between bands is already over 1 at 0.3 eV, the lowest energy that is looked at, so no onset is given. A clear window, in which it stays under 1 just above the plasmon, is looked for only where the plasmon lies under 5 eV.", "At 633 nm, by axis, ε is −1.8 + 22i along a, −0.23 + 23i along b and 5.5 + 15i along c. Depending on the polarisation, it reflects 57% along a, 56% along b and 44% along c, a contrast of 13 points.", "The absorption of a small sphere of it in water has no strong, clear peak between 0.5 and 5 eV, but rises to 51 μm² per μm³ by 5 eV. The sphere's plasmon needs ε₁ near −3.5 and a small ε₂.", "From 3.54 eV to 5.14 eV, ε₁ is negative for one polarisation and positive for another, and that is the widest of several such stretches. But to count as hyperbolic it has to be larger in size than ε₂ in both, and no such range is 0.05 eV wide. Within that stretch it comes nearest at 4.60 eV, where ε is 0.45 + 11i along a, −1.7 + 9.3i along b and 2.2 + 12i along c."]}, "run_times": {"this_property": ["r²SCAN single point with independent-particle optics (8 atoms, 540 k-points, 270-point k-mesh for the optics, 114 bands, k·p interpolation between the k-points): 88 s on 4 vCPUs (AMD EPYC)."]}}